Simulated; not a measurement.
{"formula": "W18O49", "space_group": "P2/m", "property": "band gap", "method": {"name": "HSE06, without phonons or spin–orbit coupling", "program": "dft", "known_error": "In our tests HSE06 left no gap in two magnets that are measured to have one of about 1 eV or more."}, "notes": ["The calculation keeps the crystal's symmetry, so it could miss a gap that needs orbitals or charges to order, or atoms to pair.", "Spin–orbit coupling, which is left out, can open a gap in a partly filled 4d or 5d shell.", "An atomic sphere holds only a third to three quarters of a 4d or 5d ion's spin.", "The remaining notes are on the crystal's structure and ground state.", "r²SCAN+U can choose the wrong magnetic order, or give one to a crystal that really has none.", "A U can give moments to a compound with one d electron that really has none, as it does the metal SrVO₃, and VO₂, whose ions really pair."], "caution": "The crystal's structure or ground state is in some doubt; see the notes after the results.", "values": {"band_gap_eV": 0.0, "sizes_of_the_largest_moments_within_atomic_spheres_μB": {"W": 0.18}}, "structure": {"cell": {"a": 14.059, "b": 3.788, "c": 17.76, "beta": 110.2}, "sites": [["W", "2m", 0.0264, 0, 0.7762], ["W", "2m", 0.0777, 0, 0.5779], ["W", "2m", 0.1238, 0, 0.0871], ["W", "2m", 0.1973, 0, 0.4144], ["W", "2m", 0.2514, 0, 0.7585], ["W", "2m", 0.2842, 0, 0.9533], ["W", "2m", 0.3506, 0, 0.2782], ["W", "2m", 0.3706, 0, 0.6273], ["W", "2m", 0.4971, 0, 0.8588], ["O", "1a", 0, 0, 0], ["O", "2m", 0.0319, 0, 0.1483], ["O", "2m", 0.0801, 0, 0.4643], ["O", "2m", 0.0867, 0, 0.313], ["O", "2m", 0.1029, 0, 0.697], ["O", "2m", 0.1775, 0, 0.8422], ["O", "2m", 0.2057, 0, 0.0158], ["O", "2m", 0.2302, 0, 0.6391], ["O", "2m", 0.2293, 0, 0.1863], ["O", "2m", 0.2853, 0, 0.3592], ["O", "2m", 0.3022, 0, 0.5184], ["O", "2m", 0.3587, 0, 0.8709], ["O", "2m", 0.3873, 0, 0.7456], ["O", "2m", 0.4119, 0, 0.0345], ["O", "2m", 0.415, 0, 0.1932], ["O", "2m", 0.4941, 0, 0.3547], ["O", "2n", 0.0351, 0.5, 0.7778], ["O", "2n", 0.0775, 0.5, 0.5788], ["O", "2n", 0.1256, 0.5, 0.0861], ["O", "2n", 0.191, 0.5, 0.4188], ["O", "2n", 0.2512, 0.5, 0.7595], ["O", "2n", 0.2841, 0.5, 0.9488], ["O", "2n", 0.3538, 0.5, 0.2803], ["O", "2n", 0.3678, 0.5, 0.63], ["O", "2n", 0.4894, 0.5, 0.8614]], "relaxed_in": "r²SCAN+U (U = 3 eV on W)", "starting_structure": "a measured one from the Crystallography Open Database"}, "ground_state": {"method": "r²SCAN+U", "program": "dft", "energy_above_hull_meV_per_atom": 8, "band_gap_eV": 0.0, "magnetic_order": "antiferromagnetic"}, "notes_on_the_results": {"notes": ["The remaining notes are on the crystal's structure and ground state.", "Against the structure on which the magnetic orders were first compared, the lowest one's relaxation shifts atoms by up to 0.12 Å.", "The ground state's Fermi level lies about 1.1 eV above a gap of about 0.5 eV, with 8 electrons between them for every 67 atoms.", "The crystal comes out as a metal with its U, which suits insulators: a U favours moments, and an order of charges or orbitals that would open a gap can be missed.", "The ground state leaves out spin–orbit coupling, which is strong on W, and can change or remove the moments, and with them the order and any gap.", "A U works against bonds between atoms of Mo or W, and favours moments in their place: in our tests with r²SCAN, it removed the pairs of MoO₂'s measured structure, and took the real La₂Mo₂O₇ from 9 to 67 meV per atom above the hull. Here such atoms have moments and lie near enough to bond, so those moments, the structure and any gap may be false, and the crystal may seem more stable than it is."]}, "run_times": {"this_property": ["HSE06 single point with band energies, 2 runs (67 atoms, 6 k-points, bands at 4 k-points, spin-polarised): 37 to 48 min each on 32 vCPUs (AMD EPYC).", "PBEsol+U single point, 2 runs (67 atoms, 4 k-points, spin-polarised): 45 to 54 s each on 4 vCPUs (AMD EPYC).", "PBEsol+U search for the lowest filling of the orbitals (67 atoms, 4 k-points, spin-polarised, light settings): 3.0 min on 16 vCPUs (AMD EPYC).", "Together these used 46 vCPU-hours."]}}